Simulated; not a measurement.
{"formula": "Na2LaBiO4", "space_group": "P2/m", "property": "relaxed structure and formation energy", "method": {"name": "r²SCAN", "program": "dft", "known_error": "On oxides and halides in our tests, it missed measured formation enthalpies by 0.07 eV per atom and volumes by 1% on average. Its competing phases and elements may have used any of our builds. Put on one zero, their energies agreed within 0.13 meV per atom in nine of ten, but about one magnetic run in fifty ended in another state."}, "notes": ["A learned potential took the relaxation's first steps, and DFT finished it. No distortion of lower symmetry was looked for, except any that an order of spins or orbitals brings, so the crystal may be unstable against one.", "The values with spin–orbit coupling rest on a further run, with no atom moved. All the others leave it out. In our tests on four compounds of Pb, formation energies lay 0.12 eV per atom below measured enthalpies on average without the coupling, and 0.03 below with it.", "The hull is built from a list of measured and predicted phases of these elements, in the same method. Most of those were relaxed by a learned potential and then loosely by DFT, which in a few left the potential's cell as it was.", "Without spin–orbit coupling, which lowers free atoms of Tl, Pb, Bi and Po, the cohesive energy is too high.", "A label such as Na1 counts that element's sites, in the structure's order.", "The formation energy is relative to bcc Na, double hcp La, rhombohedral Bi and O₂ molecules.", "Our list of phases has no other structure of this formula, so none was compared.", "With spin–orbit coupling a gap in r²SCAN is usually too narrow, so it needn't be nearer the real one than the gap without."], "values": {"formation_energy_eV_per_atom": -2.12, "energy_above_hull_meV_per_atom": 87, "cohesive_energy_eV_per_atom": 4.59, "band_gap_eV": 2.21, "gap_is_direct": false, "least_direct_gap_eV": 2.66, "density_g_per_cm3": 6.12, "volume_Å3_per_atom": 15.52, "magnetic_order": "none", "formation_energy_with_spin_orbit_eV_per_atom": -2.062, "band_gap_with_spin_orbit_eV": 1.85, "least_direct_gap_with_spin_orbit_eV": 2.3, "dimensions_of_bonding": 3, "is_polar": false, "nearest_neighbours_Å": {"Bi–O": 2.4, "La–O": 2.42, "Na–O": 2.54}, "neighbours": {"Na1": "6 O (4 at 2.57 and 2 at 2.58 Å) [NaO₆ octahedron]", "Na2": "6 O (2 at 2.54 and 4 at 2.58 Å) [NaO₆ octahedron]", "La": "6 O (4 at 2.42 and 2 at 2.43 Å) [LaO₆ octahedron, angles 84 to 96°]", "Bi": "6 O (2 at 2.40 and 4 at 2.43 Å) [BiO₆ octahedron, angles 85 to 95°]", "O1": "1 Bi at 2.40 Å, 2 La at 2.42 Å and 3 Na at 2.58 Å", "O2": "1 La at 2.43 Å, 2 Bi at 2.43 Å and 3 Na (1 at 2.54 and 2 at 2.57 Å)"}, "shortest_distances_of_other_pairs_Å": {"Na–La": 3.47, "Na–Bi": 3.47, "Na–Na": 3.58, "La–Bi": 3.58, "La–La": 3.6, "Bi–Bi": 3.6}, "lowest_mixture_of_other_formulas": [{"formula": "Na3BiO3", "space_group": "I-43m", "share_of_atoms": 0.583, "formation_energy_eV_per_atom": -1.563, "structure_is_from": "the Materials Project"}, {"formula": "La2O3", "space_group": "P-3m1", "share_of_atoms": 0.25, "formation_energy_eV_per_atom": -3.683, "structure_is_from": "the Materials Project"}, {"formula": "La3Bi5O12", "space_group": "I-43m", "share_of_atoms": 0.167, "formation_energy_eV_per_atom": -2.251, "structure_is_by_analogy": true}], "energy_above_that_mixture_meV_per_atom": 87}, "structure": {"cell": {"a": 5.941, "b": 3.596, "c": 6.188, "beta": 110.05}, "sites": [["Na", "1a", 0, 0, 0], ["Na", "1f", 0, 0.5, 0.5], ["La", "1e", 0.5, 0.5, 0], ["Bi", "1g", 0.5, 0, 0.5], ["O", "2m", 0.2767, 0, 0.7576], ["O", "2n", 0.2704, 0.5, 0.2585]], "relaxed_in": "r²SCAN", "before_relaxation": {"source": "a calculated one from the Alexandria database", "space_group": "P2/m", "cell": {"a": 6.039, "b": 3.617, "c": 6.218, "beta": 109.8}, "sites": [["Na", "1a", 0, 0, 0], ["Na", "1f", 0, 0.5, 0.5], ["La", "1e", 0.5, 0.5, 0], ["Bi", "1g", 0.5, 0, 0.5], ["O", "2m", 0.28, 0, 0.7604], ["O", "2n", 0.2727, 0.5, 0.2579]]}}, "notes_on_the_results": {"notes": ["Through its 6 O, Na1 shares edges with 6 Na, 4 La and 2 Bi, and corners with 6 Bi. Through its 6 O, Na2 shares edges with 6 Na, 2 La and 4 Bi, and corners with 6 La. Through its 6 O, La shares edges with 6 Na, 2 La and 4 Bi, and corners with 6 Na. Through its 6 O, Bi shares edges with 6 Na, 4 La and 2 Bi, and corners with 6 Na.", "No moments survive from a start with parallel spins.", "The band gap is indirect, from the zone-boundary point k = (0, 0.5, 0) to the zone-boundary point k = (0, 0, 0.5). The least direct gap lies at the zone-boundary point k = (0, 0, 0.5). Here k is in the reciprocal axes of the conventional cell.", "Without spin–orbit coupling, a wide gap in r²SCAN of an oxide of Bi is typically within about 10% of the measured edge of absorption."]}, "run_times": {"relaxation_and_ground_state": ["The learned potential PET-MAD, first guess at the structure, which DFT may not use (8 atoms): 13 s on 4 vCPUs (Intel Xeon).", "r²SCAN single point, 3 runs (8 atoms): from 5 s (54 k-points) to 18 s (320 k-points) on 4 vCPUs (Intel Xeon), summing to 30 s.", "r²SCAN relaxation (8 atoms, 80 k-points, 5 steps): 7 s on 4 vCPUs (Intel Xeon).", "r²SCAN single point with band energies, 2 runs (8 atoms, 80 k-points): 10 s (bands at 32 k-points) and 16 s (bands at 163 k-points) on 4 vCPUs (Intel Xeon).", "r²SCAN+SOC single point with band energies (8 atoms, 54 k-points, bands at 13 k-points): 11 s on 4 vCPUs (Intel Xeon).", "r²SCAN+SOC single point with band energies (8 atoms, 54 k-points, with a search for the band edges over many further k-points): 6 s on 16 vCPUs (AMD EPYC).", "Together these used 7.4 vCPU-minutes."]}}